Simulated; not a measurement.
{"formula": "K(H2SeO3)(HSeO3)", "space_group": "P2_1/c", "property": "one free layer's structure and bands, and the energy to peel it off the crystal", "method": {"name": "r²SCAN+rVV10, with HSE06 for the gap that is marked so", "program": "dft", "known_error": "In our tests its exfoliation energies lay within the wide scatter of measurements for three crystals and 35% under the one measurement for a fourth, the gaps of 11 monolayers were on average a fifth narrower than tunnelling spectra give on a substrate (which itself narrows them), and the ionisation energies of three dichalcogenides were within 0.15 eV of the usual values on a substrate, so that with the narrow gaps their affinities came out 0.4 to 0.6 eV too large, while wide-gap BN's ionisation energy was 1.5 eV too small. Those tests were all without HSE06."}, "notes": ["Here k is in the reciprocal vectors of the layer's cell.", "The layer's values leave out spin–orbit coupling.", "The shortest contact between the crystal's layers is Se–O.", "The layer was relaxed with about 14 Å of vacuum between its images, keeping its symmetry, and wasn't tested for distortions or unstable vibrations. Its cell is converged to about 0.3% by its stress, with any steps made between relaxations in fixed cells.", "The space group and the ground state are the bulk crystal's, as are the sizes of the errors in the later notes, though their warnings about the method hold for the layer too.", "The remaining notes are on the crystal's structure and ground state.", "The gap in r²SCAN+rVV10 is typically 20 to 30% too narrow, by our tests."], "caution": "Some of these results are doubtful; see the notes after them.", "structure": {"free_layer": {"layer_group_in_its_standard_setting": "p-1", "cell": {"a": 6.425, "b": 6.015, "gamma": 91.78}, "columns": ["element", "x", "y", "height_Å"], "atoms": [["K", 0.3074, 0.2524, -0.008], ["K", 0.6926, 0.7476, 0.008], ["H", 0.4228, 0.5069, -2.795], ["H", 0.5645, 0.9967, -2.644], ["H", 0.8935, 0.2421, -0.191], ["H", 0.1065, 0.7579, 0.191], ["H", 0.4355, 0.0033, 2.644], ["H", 0.5772, 0.4931, 2.795], ["Se", 0.8045, 0.2843, -2.434], ["Se", 0.1859, 0.7733, -2.424], ["Se", 0.8141, 0.2267, 2.424], ["Se", 0.1955, 0.7157, 2.434], ["O", 0.3056, 0.562, -3.34], ["O", 0.6893, 0.0536, -3.198], ["O", 0.6089, 0.4168, -1.76], ["O", 0.3898, 0.9088, -1.709], ["O", 0.0844, 0.6266, -1.125], ["O", 0.8989, 0.141, -1.021], ["O", 0.1011, 0.859, 1.021], ["O", 0.9156, 0.3734, 1.125], ["O", 0.6102, 0.0912, 1.709], ["O", 0.3911, 0.5832, 1.76], ["O", 0.3107, 0.9464, 3.198], ["O", 0.6944, 0.438, 3.34]], "relaxed_in": "r²SCAN+rVV10"}, "bulk_crystal": {"cell": {"a": 6.2, "b": 16.084, "c": 6.076, "beta": 91.46}, "sites": [["K", "4e", 0.2518, -0.0003, 0.3168], ["H", "4e", 0.0282, 0.6718, 0.0572], ["H", "4e", 0.2367, 0.5126, 0.3777], ["H", "4e", 0.4655, 0.1785, 0.5672], ["Se", "4e", 0.2142, 0.151, 0.8254], ["Se", "4e", 0.3001, 0.6525, 0.3163], ["O", "4e", 0.0713, 0.1116, 0.6111], ["O", "4e", 0.0929, 0.7076, 0.1833], ["O", "4e", 0.1405, 0.5644, 0.384], ["O", "4e", 0.3708, 0.0691, 0.8993], ["O", "4e", 0.4058, 0.2139, 0.6872], ["O", "4e", 0.4356, 0.6129, 0.1102]], "relaxed_in": "r²SCAN+rVV10", "starting_structure": "a calculated one from the Materials Project"}}, "values": {"exfoliation_energy_meV_per_Å2": 25.6, "exfoliation_energy_meV_per_atom": 40, "layer_band_gap_eV": 5.05, "layer_gap_is_direct": false, "layer_least_direct_gap_eV": 5.15, "layer_valence_top_at": "Γ", "layer_conduction_bottom_at": "k = (0.5, 0)", "layer_band_gap_hse06_eV": 6.09, "layer_ionisation_energy_eV": 7.45, "layer_electron_affinity_eV": 2.4, "layer_magnetic_order": "none", "layer_thickness_between_outermost_nuclei_Å": 6.68, "layer_strain_when_freed_percent": {"least": -3.0, "greatest": 5.7}, "layer_spacing_in_the_crystal_Å": 8.04, "shortest_contact_between_layers_Å": 2.82}, "ground_state": {"method": "r²SCAN+rVV10", "program": "dft", "energy_above_hull_meV_per_atom": 0, "magnetic_order": "none"}, "notes_on_the_results": {"notes": ["Where the edges lie is less sure than the gap, since other valleys may come close.", "In HSE06, by the DFT code, at the same positions and without spin–orbit coupling, the layer's gap is 6.09 eV, indirect by 0.11 eV. The crystal's gap in HSE06 is 5.95 eV."]}, "run_times": {"this_property": ["r²SCAN+rVV10 single point, 8 runs: from 8 s (24 atoms, 16 k-points, cell with vacuum) to 24 s (48 atoms, 32 k-points) on 16 vCPUs (AMD EPYC), summing to 2.4 min.", "r²SCAN+rVV10 relaxation in a fixed cell, 9 runs: from 15 s (24 atoms, 16 k-points, cell with vacuum, 7 steps) to 57 s (48 atoms, 32 k-points, 8 steps) on 16 vCPUs, summing to 3.4 min.", "r²SCAN+rVV10 single point with band energies, 2 runs (24 atoms, 16 k-points, cell with vacuum): 16 s (bands at 30 k-points) and 24 s (bands at 56 k-points) on 16 vCPUs (AMD EPYC).", "HSE06 single point with band energies (24 atoms, 9 k-points, bands at 2 k-points, cell with vacuum): 17 s on 32 vCPUs (AMD EPYC).", "HSE06 single point with band energies (48 atoms, 12 k-points, bands at 2 k-points): 29 s on 32 vCPUs (AMD EPYC).", "Together these used 2.1 vCPU-hours."]}}